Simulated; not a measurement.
{"series": "Si3H8* → SiH3SiHSiH3* + H* on NiSi(111)", "what_changes": "the layer that covers the face", "about": "These values are gathered from the members' own records, and the series may have further members that aren't given here. A pair of members is compared in the methods that have both. The methods disagree on it if two put it in opposite orders, each by more than any stated margin, and it's otherwise too close to tell if one is within that margin. Signs are counted likewise. A percentage is null where the mean size is within the margin. Agreement between methods doesn't show that they're right.", "quantities": [{"quantity": "the top above the free molecule, in eV", "methods_and_checks": ["Plane-wave PAW DFT. rev-vdW-DF2 made the structures and vibrations, from starts that learned potentials proposed, and r²SCAN+rVV10, optB88-vdW and RPBE are single points on those structures. optB88-vdW is close kin to rev-vdW-DF2, so their agreement shows little. RPBE has no dispersion, so it binds large fragments too weakly, to the slab and to each other. A star marks what is adsorbed. Energies are electronic, with no zero-point energy unless they say so. PET-MAD ran with D3 dispersion. A covered cell keeps its whole layer, and no barrier to getting through that is counted. Against 15 barriers of small molecules on Ru, Rh, Ir and NiAl, derived from measurements (three are those of functionals that match molecular beams, one of them RPBE), the mean absolute error was 0.41 eV (46% of the mean size) in rev-vdW-DF2, 0.50 (55%) in r²SCAN+rVV10, 0.35 (39%) in optB88-vdW and 0.16 (18%) in RPBE. On average rev-vdW-DF2 put the 7 from the gas 0.56 eV (77%) too low, the 5 splittings on the surface 0.29 eV (31%) too low and the 3 recombinations 0.28 eV (22%) too high. In rev-vdW-DF2, 29 differences between them of over 0.2 eV (0.87 on average) were 58% off, and 86% had the right sign. So rev-vdW-DF2 missed our pass mark (0.2 eV and 25%, with differences under 50% off and 85% right in sign). RPBE met it. Trends between faces are barely tested. No measured case had a halogen, a precursor or a large ligand, or was on Mo or a silicide. That check is of clean faces. Among spectators only two values were checked, water's binding among O on Ru and CO's barrier to burning among O on Rh (with 0.44 of a layer, against the measured 0.5), and the mean absolute error was 0.18 eV (20% of the mean size) in rev-vdW-DF2, 0.33 (37%) in r²SCAN+rVV10, 0.18 (21%) in optB88-vdW and 0.27 (30%) in RPBE. These are too few for a pass."], "members": [{"member": "iPr-dad*, 1 in the cell, or 0.6 a nm² (iPr-dad is 1,4-diisopropyl-1,4-diazabutadiene, C8H16N2)", "note": "On the lowest proposed path DFT found no saddle, and its start relaxed straight to the products. Its own record lists doubts.", "rev-vdW-DF2": -0.7, "r²SCAN+rVV10": -0.89, "optB88-vdW": -0.64, "RPBE": 0.51}, {"member": "iPr-amd*, 2 in the cell, or 1.3 a nm² (iPr-amd is N,N'-diisopropylacetamidinate, C8H17N2)", "note": "Its own record lists doubts.", "rev-vdW-DF2": -0.06, "r²SCAN+rVV10": -0.09, "optB88-vdW": -0.12, "RPBE": 1.41}, {"member": "CH2CHCH2*, 2 in the cell, or 1.7 a nm²", "note": "Its own record lists doubts.", "rev-vdW-DF2": -0.53, "r²SCAN+rVV10": -0.66, "optB88-vdW": -0.47, "RPBE": 0.65}, {"member": "(Cp)*, 3 in the cell, or 1.9 a nm² (Cp is cyclopentadienyl, C5H5)", "note": "Its own record lists doubts.", "rev-vdW-DF2": -0.54, "r²SCAN+rVV10": -0.66, "optB88-vdW": -0.54, "RPBE": 0.61}, {"member": "(EtCp)*, 3 in the cell, or 1.9 a nm² (EtCp is ethylcyclopentadienyl, C7H9)", "rev-vdW-DF2": -0.6, "r²SCAN+rVV10": -0.73, "optB88-vdW": -0.61, "RPBE": 0.88}, {"member": "Me-amd*, 3 in the cell, or 1.9 a nm² (Me-amd is N,N'-dimethylacetamidinate, C4H9N2)", "note": "On the lowest proposed path DFT found no saddle, and its start relaxed straight to the products. Its own record lists doubts. ", "r²SCAN+rVV10": -1.18, "optB88-vdW": -1.22, "RPBE": -0.13}, {"member": "acac*, 3 in the cell, or 1.9 a nm² (acac is acetylacetonate, C5H7O2)", "note": "Its own record lists doubts.", "rev-vdW-DF2": -0.51, "r²SCAN+rVV10": -0.59, "optB88-vdW": -0.62, "RPBE": 0.9}, {"member": "dmap*, 3 in the cell, or 1.9 a nm² (dmap is 1-dimethylamino-2-propoxide, C5H12NO)", "note": "Its own record lists doubts. ", "rev-vdW-DF2": -0.43, "optB88-vdW": -0.63, "RPBE": 0.83}, {"member": "PF3*, 3 in the cell, or 2.6 a nm²", "note": "Its own record lists doubts.", "rev-vdW-DF2": -0.27, "r²SCAN+rVV10": -0.44, "optB88-vdW": -0.26, "RPBE": 1.21}, {"member": "Si*, 3 in the cell, or 2.6 a nm²", "note": "Its own record lists doubts.", "rev-vdW-DF2": -0.33, "r²SCAN+rVV10": -0.3, "optB88-vdW": -0.35, "RPBE": 0.85}, {"member": "Cl*, 8 in the cell, or 6.9 a nm²", "note": "In DFT a rough band between a minimum of the reactants and one of the products showed no saddle above both, so the top is the highest minimum on it. Its own record lists doubts.", "r²SCAN+rVV10": 0.3, "optB88-vdW": 0.37, "RPBE": 1.95}, {"member": "CO*, 10 in the cell, or 8.6 a nm²", "note": "Its own record lists doubts. ", "rev-vdW-DF2": 1.29, "r²SCAN+rVV10": 1.32, "optB88-vdW": 1.22, "RPBE": 3.03}]}]}